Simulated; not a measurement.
{"formula": "SnON", "space_group": "C2/m", "property": "spin–orbit splittings at the band edges", "method": {"name": "r²SCAN with spin–orbit coupling", "program": "dft", "known_error": "In our tests on 11 semiconductors with no atom heavier than tellurium, r²SCAN's split-off energies were typically 5% under the measured ones (in Carrier and Wei, arXiv:cond-mat/0403409), while its gaps are usually too narrow, and its spin splittings have had only one test against measurement (Sakano et al., arXiv:1205.3005)."}, "notes": ["The bands, and so the gap, were made self-consistent with spin–orbit coupling, with no atom moved.", "The crystal has an inversion, which with time reversal keeps every level twofold, so no band's spins are split.", "Coordinates of k are in the reciprocal axes of the conventional cell.", "The remaining notes are on the crystal's structure and ground state.", "The gap in r²SCAN+rVV10 is typically 20 to 30% too narrow, by our tests."], "caution": "The crystal's structure or ground state is in some doubt; see the notes after the results.", "values": {"r²SCAN_gap_without_the_coupling_eV": 2.46, "r²SCAN_gap_with_the_coupling_eV": 2.45, "valence_top_at": "near k = (0, 0.67, 0.5)", "conduction_bottom_at": "near k = (0.4, 0.4, 0.32)", "valence_spin_splitting_meV": 0, "valence_spin_splitting_coefficient_α_eV_Å": 0, "conduction_spin_splitting_meV": 0, "conduction_spin_splitting_coefficient_α_eV_Å": 0}, "structure": {"cell": {"a": 5.148, "b": 4.528, "c": 9.76, "beta": 100.51}, "sites": [["Sn", "4i", 0.3683, 0, 0.1439], ["O", "4i", 0.2516, 0, 0.923], ["N", "4i", 0.0489, 0, 0.5548]], "relaxed_in": "r²SCAN+rVV10", "starting_structure": "a calculated one from the Alexandria database"}, "ground_state": {"method": "r²SCAN+rVV10", "program": "dft", "energy_above_hull_meV_per_atom": 148, "magnetic_order": "none"}, "notes_on_the_results": {"notes": ["Without the coupling, neither edge is a threefold level that lies clear of the other bands, so no split-off energy is given.", "The remaining notes are on the crystal's structure and ground state.", "The crystal's relaxation moved far from the starting structure."]}, "run_times": {"this_property": ["r²SCAN single point, 2 runs (6 atoms): 5 s (98 k-points) and 11 s (384 k-points) on 4 vCPUs (AMD EPYC).", "r²SCAN single point with band energies, 3 runs (6 atoms, 98 k-points): from 7 s (bands at 60 k-points) to 8 s (bands at 147 k-points) on 4 vCPUs (AMD EPYC), summing to 22 s.", "r²SCAN+SOC single point with band energies (6 atoms, 98 k-points, with a search for the band edges over many further k-points): 7 s on 16 vCPUs (AMD EPYC).", "Together these used 4.4 vCPU-minutes."]}}